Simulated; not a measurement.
{"material": "amorphous Sb₃₃Si₂₅Te₃₁Se₁₁", "family": "selector and phase-change alloys", "design": {"base": "Sb", "second": "Se", "second_percent": 11, "third": "Si", "third_percent": 25, "fourth": "Te", "fourth_percent": 31}, "nominal_atomic_percent": {"Sb": 33.0, "Se": 11.0, "Si": 25.0, "Te": 31.0}, "method": "One cell of this glass, which learned potentials quenched from the melt and DFT then relaxed. One cell's values scatter about the glass's. The melts were cooled under a load, which was chosen to bring six trial glasses near their measured densities. So fast a quench leaves more disorder than a real glass has, and the composition may really crystallise or unmix. VASP then calculated the cells in r²SCAN+rVV10 at one k-point, without spin. A cell counts as relaxed if no force is over 0.15 eV/Å. A learned potential proposes how the ions follow a strain or a field, and directions in which it slides are pinned. That can leave one cell's modulus a fifth too high. The moduli are Voigt's averages, an upper bound. Neighbours are counted within 0.4 Å of the sum of their covalent radii but not across four-membered rings, and their means are over the atoms. The mean bond length averages each kind of bond's median. The formation energy is from the elements' crystals and molecules, whose runs had their own cutoff and k-meshes, with no correction. The electrons' responses are plain r²SCAN's. The spectrum is of independent electrons on a finer mesh, with the empty bands raised by HSE06's shift. Tauc's line is fitted where α is 100,000 to 400,000 per cm. The index is at 1550 nm, from that spectrum alone. The index leaves out the defects' absorption, below the Tauc gap or under 0.25 eV in r²SCAN. A nearly gapless cell's index can be a fifth from the others'.", "check_against_measurements": {"summary": "Against measurements on chalcogenide films and glasses, this method's mean error, and its root-mean-square error in a change, were: density 3% low and 4% (32 cases, and 1 with no value); Young's modulus 14% low and 20% (32 cases); index 7% high and 11% (18 cases); dielectric constant κ 4% high and 24% (8 cases, and 2 with no value); Tauc gap 22% low and 29% (27 cases). Over amorphous materials of all sorts, they were 1% high and 2% for 50 bond lengths, and 1% high and 13% for 53 coordination numbers. Between like materials the Tauc gap did no better than predicting no change. There were too few cases to judge dielectric constant κ. No formation energy or thermal conductivity was compared.", "properties": {"density": {"bar": "met", "least_change_taken_as_resolved": "10%"}, "Young's modulus": {"bar": "missed, with an error in a change of 20%, against a bar of 13% and 44% for predicting no change", "least_change_taken_as_resolved": "22%"}, "refractive index": {"bar": "missed, with an error in a change of 11%, against a bar of 3.5% and 22% for predicting no change", "least_change_taken_as_resolved": "13%"}, "mean bond length": {"bar": "missed, with an error in a change of 2.7% among films, against a bar of 2% and 22% for predicting no change", "least_change_taken_as_resolved": "4%"}, "mean coordination number": {"bar": "missed, with an error in a change of 13% (15% among films), against a bar of 10% and 69% for predicting no change", "least_change_taken_as_resolved": "17%"}}, "failed": {"Tauc gap, between like materials": "an error in a change of 29%, against a bar of 9% and 24% for predicting no change"}}, "atoms_in_the_cell": {"Sb": 34, "Se": 11, "Si": 26, "Te": 32}, "density_g_per_cm3": 4.819, "youngs_modulus_gpa": 24.172, "mean_coordination": 2.874, "mean_bond_length_angstrom": 2.637, "formation_energy_ev_per_atom": 0.012, "refractive_index": 4.119, "tauc_gap_ev": 0.697, "bulk_modulus_gpa": 17.874, "shear_modulus_gpa": 9.482, "hse06_gap_between_levels_at_gamma_ev": 0.729, "failures": ["It gave no response to a field. Its Born charges missed their sum rule by over 0.1 e an atom, as a stalled run's can, and it is left out."], "structure_from_the_learned_potential": {"cubic_cell_side_angstrom": 14.95, "positions_angstrom": {"Sb": [[4.027, 0.143, 13.447], [0.485, 10.704, 7.002], [8.902, 11.724, 5.799], [7.553, 13.436, 7.715], [8.935, 0.671, 11.599], [8.813, 4.042, 5.757], [4.275, 1.13, 2.148], [7.832, 1.503, 4.643], [6.876, 6.209, 11.394], [13.23, 2.335, 12.282], [2.968, 11.154, 3.664], [9.15, 12.32, 9.782], [11.772, 11.688, 7.808], [2.996, 12.991, 0.264], [9.54, 4.385, 9.13], [7.758, 13.011, 12.351], [1.899, 13.63, 4.693], [14.35, 8.351, 8.183], [10.964, 9.559, 11.373], [6.268, 12.772, 1.76], [7.16, 2.217, 9.99], [11.226, 1.518, 10.004], [11.785, 2.427, 1.992], [13.265, 10.561, 9.981], [3.529, 2.949, 0.048], [1.573, 0.522, 12.004], [5.579, 9.295, 8.257], [1.796, 2.426, 7.191], [4.175, 7.092, 2.109], [10.08, 9.463, 7.118], [1.682, 14.905, 2.083], [7.195, 1.491, 0.14], [8.694, 14.131, 1.01], [8.707, 9.523, 9.609]], "Se": [[7.574, 8.8, 1.281], [14.169, 8.236, 13.307], [13.976, 9.91, 1.573], [3.404, 8.365, 11.793], [9.001, 5.352, 0.229], [3.767, 12.014, 11.166], [10.966, 7.994, 14.855], [5.861, 13.723, 4.175], [3.645, 6.089, 6.804], [12.15, 11.534, 14.031], [1.878, 8.744, 9.042]], "Si": [[12.728, 9.4, 14.655], [12.443, 4.502, 13.533], [7.676, 10.708, 2.581], [9.822, 8.754, 1.748], [11.212, 7.029, 10.986], [7.674, 2.745, 2.376], [6.957, 10.342, 4.767], [14.805, 3.484, 10.552], [4.247, 2.906, 4.021], [9.353, 2.072, 13.71], [3.339, 8.325, 7.291], [4.706, 8.448, 13.666], [5.11, 11.704, 4.99], [2.221, 4.051, 3.95], [2.259, 9.505, 5.531], [10.071, 4.318, 13.412], [9.626, 3.939, 1.918], [13.089, 6.419, 12.284], [4.836, 9.938, 10.87], [1.836, 5.862, 5.413], [13.997, 0.232, 8.168], [13.889, 11.962, 0.538], [14.231, 13.214, 4.525], [10.032, 5.196, 3.81], [9.424, 5.557, 11.51], [5.302, 13.667, 11.649]], "Te": [[10.599, 7.631, 3.877], [14.648, 5.74, 6.594], [13.278, 10.926, 5.129], [1.471, 14.662, 8.097], [4.578, 1.939, 6.309], [12.832, 14.877, 5.897], [12.89, 14.117, 10.153], [5.379, 6.223, 14.534], [13.243, 4.682, 0.944], [9.876, 14.917, 3.484], [13.309, 13.828, 2.178], [4.479, 11.832, 7.455], [2.312, 2.866, 10.541], [6.044, 4.538, 3.244], [11.398, 0.831, 14.595], [7.131, 5.851, 8.601], [11.552, 6.33, 8.574], [6.189, 8.065, 5.217], [0.823, 2.051, 14.25], [3.512, 9.473, 0.653], [0.517, 2.296, 4.504], [5.169, 0.228, 9.624], [1.494, 7.796, 3.825], [0.131, 5.958, 10.799], [13.728, 2.794, 8.262], [6.653, 9.811, 12.69], [6.106, 3.617, 12.211], [2.061, 5.003, 1.581], [11.607, 3.84, 5.239], [10.202, 11.125, 2.486], [0.663, 12.413, 13.728], [9.4, 0.645, 7.637]]}}, "structure_relaxed_by_dft": {"cubic_cell_side_angstrom": 15.014, "positions_angstrom": {"Sb": [[4.033, 0.17, 13.509], [0.617, 10.672, 7.101], [9.005, 11.87, 5.875], [7.536, 13.51, 7.754], [9.031, 0.615, 11.719], [8.843, 4.152, 5.821], [4.335, 1.145, 2.138], [7.812, 1.618, 4.788], [6.891, 6.215, 11.505], [13.304, 2.354, 12.392], [3.091, 11.115, 3.606], [9.048, 12.431, 9.952], [11.979, 11.743, 7.735], [3.071, 13.051, 0.248], [9.494, 4.468, 9.267], [7.654, 13.013, 12.462], [2.023, 13.596, 4.652], [14.397, 8.323, 8.189], [11.113, 9.68, 11.344], [6.347, 12.822, 1.809], [7.33, 2.103, 9.933], [11.346, 1.593, 10.184], [11.794, 2.485, 2.034], [13.49, 10.607, 9.939], [3.57, 2.96, 0.009], [1.556, 0.547, 12.1], [5.646, 9.256, 8.166], [1.745, 2.431, 7.189], [4.066, 7.122, 2.005], [10.125, 9.578, 7.179], [1.758, 14.935, 2.09], [7.228, 1.562, 0.228], [8.759, 14.285, 1.129], [8.781, 9.608, 9.686]], "Se": [[7.659, 8.851, 1.31], [14.231, 8.259, 13.335], [14.035, 9.949, 1.544], [3.473, 8.324, 11.694], [8.998, 5.375, 0.255], [3.661, 12.07, 11.266], [11.029, 8.024, 14.896], [5.883, 13.789, 4.214], [3.755, 6.078, 6.575], [12.245, 11.597, 14.062], [1.931, 8.58, 8.962]], "Si": [[12.792, 9.44, 14.683], [12.442, 4.542, 13.58], [7.79, 10.768, 2.622], [9.913, 8.803, 1.737], [11.269, 7.113, 11.039], [7.701, 2.825, 2.476], [7.102, 10.435, 4.818], [14.858, 3.487, 10.606], [4.229, 2.941, 3.997], [9.343, 2.153, 13.795], [3.402, 8.28, 7.182], [4.564, 8.474, 13.684], [5.189, 11.729, 5.005], [2.188, 4.043, 3.893], [2.296, 9.509, 5.476], [10.077, 4.386, 13.481], [9.647, 3.993, 1.974], [13.122, 6.457, 12.336], [4.827, 10.031, 10.832], [1.829, 5.852, 5.358], [14.053, 0.192, 8.218], [13.942, 12.034, 0.557], [14.379, 13.228, 4.54], [10.118, 5.254, 3.864], [9.467, 5.685, 11.61], [5.219, 13.708, 11.683]], "Te": [[10.711, 7.684, 3.869], [14.827, 5.579, 6.699], [13.428, 10.926, 5.245], [1.467, 14.694, 8.085], [4.53, 1.99, 6.312], [12.968, 14.902, 5.896], [12.825, 14.137, 10.163], [5.412, 6.307, 14.6], [13.272, 4.711, 0.922], [9.86, 0.042, 3.62], [13.315, 13.832, 2.261], [4.507, 11.81, 7.464], [2.316, 2.879, 10.583], [6.014, 4.614, 3.246], [11.382, 0.894, 14.713], [7.044, 5.855, 8.699], [11.558, 6.316, 8.631], [6.436, 8.129, 5.329], [0.87, 2.158, 14.337], [2.986, 9.236, 0.443], [0.504, 2.269, 4.494], [5.176, 0.244, 9.693], [1.325, 7.831, 3.85], [0.098, 5.971, 10.852], [13.729, 2.76, 8.311], [6.516, 9.952, 12.826], [6.284, 3.554, 12.236], [2.025, 5.026, 1.535], [11.642, 3.907, 5.363], [10.318, 11.177, 2.427], [0.671, 12.523, 13.838], [9.43, 0.64, 7.701]]}}, "run_times": ["melt and quench on a learned NEP in LAMMPS, and an anneal on PET-MAD-S 1.6, 6 runs (97 to 103 atoms): 839 to 1,504 s each on 4 vCPUs (AMD EPYC, Intel Xeon).", "r²SCAN+rVV10 relaxation in VASP, 6 runs (97 to 103 atoms): 570 to 1,924 s each on 16 vCPUs (AMD EPYC, Intel Xeon).", "r²SCAN response to a field in VASP, 4 runs (97 to 103 atoms): 1,988 to 3,766 s each on 16 vCPUs (AMD EPYC, Intel Xeon).", "r²SCAN+rVV10 force constants in VASP, 3 runs (97 to 103 atoms): 415 to 897 s each on 16 vCPUs (AMD EPYC, Intel Xeon).", "r²SCAN+rVV10 elastic constants in VASP, 5 runs (97 to 103 atoms): 547 to 1,799 s each on 16 vCPUs (AMD EPYC, Intel Xeon).", "HSE06 levels in VASP, 4 runs (97 to 103 atoms): 178 to 232 s each on 16 vCPUs (AMD EPYC, Intel Xeon).", "r²SCAN optical spectrum in VASP, 4 runs (97 to 103 atoms): 419 to 890 s each on 16 vCPUs (AMD EPYC)."]}